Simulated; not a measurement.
{"material": "amorphous Si₅₈Ca₁₆Ti₁₅Al₁₁ oxide", "nominal_atomic_percent": {"Al": 3.95, "Ca": 5.75, "O": 64.09, "Si": 20.83, "Ti": 5.39}, "how_its_cells_were_made": "The learned potential PET-MAD-S 1.6 cooled 6 melts of about 101 atoms (starting temperature 3600 to 4400 K) at 78 to 96 K/ps, with its pressure corrected to DFT's, to 45% of their starting temperature, and then to 300 K in a few ps. VASP, in r²SCAN+rVV10 without spin, then relaxed each glass's atoms and volume at 0 K. Springs kept the hot anions from pairing. So fast a quench leaves more disorder than a real glass has, and the composition may really crystallise or unmix.", "cell": "Number 5 of 6. One cell's values scatter about the glass's.", "atoms_in_the_cell": {"Al": 4, "Ca": 6, "O": 64, "Si": 21, "Ti": 5}, "structure": {"method": "A learned potential's quench, last relaxed in r²SCAN+rVV10 by our DFT code.", "cubic_cell_side_angstrom": 10.798, "positions_angstrom": {"Al": [[9.06, 0.42, 5.5], [0.42, 1.4, 7.72], [0.49, 1.66, 2.41], [7.39, 10.61, 0.22]], "Ca": [[8.08, 1.99, 8.29], [1.4, 3.21, 10.41], [1.49, 6.84, 5.84], [0.69, 6.36, 2.44], [6.12, 7.52, 10.63], [1.87, 9.51, 9.3]], "O": [[9.12, 6.37, 3.34], [7.23, 5.38, 7.18], [0.84, 0.11, 3.06], [6.88, 5.18, 2.09], [9.8, 8.52, 2.27], [1.58, 5.17, 0.77], [4.59, 5.85, 3.27], [9.96, 7.34, 5.94], [0.43, 0.94, 9.45], [0.38, 5.68, 8.21], [0.84, 8.23, 4.06], [2.76, 10.16, 0.86], [4.89, 3.49, 2.04], [1.19, 5.17, 4.38], [9.01, 6.79, 8.41], [10.54, 9.81, 0.12], [9.04, 4.19, 8.5], [6.86, 6.12, 4.55], [4.04, 1.36, 10.57], [2.39, 10.1, 4.98], [9.7, 1.3, 6.88], [7.36, 0.23, 6.18], [5.24, 4.75, 5.57], [8.06, 8.97, 0.29], [6.82, 2.8, 6.48], [0.59, 3.1, 8.2], [1.62, 7.22, 9.68], [4.13, 1.03, 2.47], [3.85, 1.68, 6.44], [2.99, 4.5, 9.56], [3.76, 10.51, 8.57], [3.66, 3.02, 4.28], [10.28, 4.2, 6.05], [6.91, 7.69, 2.4], [6.41, 10.17, 3.58], [5.47, 8.08, 4.57], [5.06, 10.32, 6.11], [2.41, 7.52, 1.56], [2.97, 4.19, 6.84], [10.1, 7.22, 10.71], [1.59, 0.23, 7.28], [3.88, 6.75, 5.67], [1.99, 1.92, 1.37], [6.07, 1.89, 3.89], [8.62, 0.63, 10.01], [3.89, 8.12, 10.46], [5.85, 1.22, 8.4], [10.32, 10.0, 5.12], [5.68, 8.06, 7.21], [7.14, 5.7, 9.89], [8.55, 0.97, 3.93], [2.92, 8.53, 7.18], [4.69, 8.89, 2.08], [3.98, 6.33, 8.2], [1.46, 2.64, 5.55], [10.79, 2.98, 3.47], [5.22, 3.99, 8.09], [8.15, 8.96, 7.25], [4.62, 5.79, 0.68], [10.25, 1.62, 1.0], [5.87, 10.25, 10.27], [10.71, 8.38, 8.24], [7.22, 0.81, 1.61], [8.04, 8.71, 4.73]], "Si": [[7.14, 0.8, 3.2], [5.23, 5.07, 1.98], [7.98, 5.51, 8.61], [4.86, 0.41, 9.47], [0.07, 7.01, 9.23], [3.77, 4.71, 8.18], [4.17, 7.5, 7.1], [5.2, 6.23, 4.73], [6.16, 4.26, 6.76], [0.95, 9.87, 4.26], [10.15, 0.58, 10.59], [10.48, 4.31, 7.66], [9.38, 7.97, 7.31], [3.43, 8.67, 1.1], [0.49, 3.78, 4.77], [3.23, 0.92, 1.14], [3.04, 2.94, 5.77], [5.88, 8.72, 3.14], [7.53, 6.29, 3.1], [4.68, 2.38, 3.19], [9.59, 8.59, 0.69]], "Ti": [[5.76, 1.19, 6.54], [2.81, 6.17, 10.79], [6.67, 9.15, 6.01], [3.12, 10.41, 6.62], [9.58, 8.1, 4.16]]}}, "density": {"method": "The volume that VASP's r²SCAN+rVV10 gave after the learned potential's quench.", "known_error": "It was 4% from the measured density (root mean square) in 45 oxide glasses and dense films.", "g_per_cm3": 2.9}, "thermal_conductivity": {"method": "Calculated by the harmonic theory of Allen and Feldman, in r²SCAN+rVV10 without spin, by our plane-wave PAW DFT code. That relaxed the cell's atoms again at its volume, to 0.003 eV/Å, and found its force constants by perturbation theory, at 500 eV and Γ. They were interpolated to 4×4×4 wavevectors, with the long-ranged forces of the Born charges. A mode's diffusivity sums its couplings to the others by the heat flux, and we gave that sum's delta function a Gaussian's standard deviation of 1.4 meV, which is four spacings of the lower half of the modes. The modes have Bose–Einstein statistics, and the structure is frozen at every temperature. Anharmonicity, the long free paths of sound waves, any electrons' heat and a film's interfaces are left out.", "known_error": "It usually reads low, and it failed its check on films. For about 55 bulk oxide glasses at room temperature, it gave a median 0.8 of the measured value, and 0.65 to 1.1 for eight in ten. About a quarter of those were measured as diffusivities, which we multiplied by our own heat capacities. For 19 oxide and nitride films the median was 0.8 too, but that range was 0.5 to 1.6, and it predicted the changes between one laboratory's films no better than assuming none. In–Zn and In–Ga–Zn oxides read 0.45 to 0.75, and no oxide of Hf or Zr could be checked. Other temperatures are nearly unchecked, and the cold values can be much lower still, as Si₃N₄'s was at 100 K.", "at_300_k_w_per_m_k": 0.952, "along_x_y_and_z_at_300_k_w_per_m_k": [0.923, 0.941, 0.991], "by_temperature_w_per_m_k": {"100 K": 0.45, "150 K": 0.645, "200 K": 0.782, "250 K": 0.879, "300 K": 0.952, "400 K": 1.05, "500 K": 1.11, "600 K": 1.14}}, "dielectric_response": {"method": "Perturbation theory in r²SCAN+rVV10 by our DFT code, on a shifted 2×2×2 mesh, with the ions' part from the harmonic modes at Γ. One soft mode can dominate that part in a cell.", "known_error": "These weren't themselves checked against measurements. In 356 oxide cells both constants were a median 2% above those of a method in VASP, whose static constant erred by about 25% against measured oxides. That one was 1.6 to 1.8 times too high for five of nine films with much La or Zr, and only 0.4 to 0.6 of the four highest measured constants, those of Nb₂O₅, SrTa₂O₆, LaLuO₃ and a bismuth borate.", "electronic_dielectric_constant": 2.88, "static_dielectric_constant": 8.21, "mean_born_charges_e": {"Al": 2.86, "Ca": 2.43, "O": -1.84, "Si": 3.3, "Ti": 4.43}}, "run_times": ["r²SCAN+rVV10 relaxation, perturbation theory with a field and Allen–Feldman sums in our DFT code (100 atoms): 474 s on 16 vCPUs (AMD EPYC)."]}